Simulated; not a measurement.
{"material": "amorphous SiO₂/largely crystalline HfO₂ with an oxide layer of Sc", "family": "dipole layers between amorphous silica and largely crystalline hafnia", "design": {"dopant": "Sc", "codopant": null, "share": 50}, "added_cations_1e14_per_cm2": {"Sc": 7.26}, "method": "Learned potentials made this structure. NEP89 quenched the two films, and PET-MAD relaxed them, and then, with every mass set to 25 u, melted the middle of the stack at 5000 K, held it at 3200 K for 4.5 ps, cooled it to 1400 K in 9 ps and then to 100 K, and relaxed it. r²SCAN at 500 eV (PAW, Γ point, dipole correction) then relaxed it for up to 12 steps, towards 0.12 eV/Å. Atoms tagged 0 stayed where the potentials put them, and those tagged 2 moved as one body. The undoped stacks' and crystalline oxides' values were calculated beforehand in the DFT code, with the same PAW files. A threshold shift is the vacuum step of a blank, which is the same stack with a layer of HfO₂, less this stack's.", "check_against_measurements": "This method missed its check: for six elements, differences between mean shifts were 0.32 V off, where 0.25 was allowed and predicting no change gives 0.44. That supports a large change's direction, and not its size. The other quantities are unchecked. Measured with Sc alone, in other stacks: −0.05 V for a whole film of its oxide, with fixed charge taken out (Adachi et al., ECS Transactions 11(4), 157, 2007).", "limits": "There is no silicon channel, gate metal or fixed charge, and the layer was put at the interface by hand. The potentials have no explicit long-range electrostatics. PET-MAD's energies favour large dipoles more than r²SCAN's do, so it probably exaggerates differences between layers. The slab's free faces can set its gap. The melt's height is fixed by an assumed volume for each oxide, which the added thickness mostly repeats.", "note": "This is one small glass. Its step scatters from glass to glass by 0.6 to 1.2 V, depending on the layer, so only the mean of many is a prediction. A state's shares are as the DFT code divides it among the atoms, and another division would give other shares.", "zero_of_the_shifts": "The blank only adds HfO₂ to HfO₂, which should shift nothing, yet its vacuum step lies 0.26 ± 0.05 V from that of the stack with no layer, for an unknown cause. So the zero of these shifts is unsure by about that much, and those from the blank were mostly more negative than the measured ones. This layer's mean shift is negative from the blank and positive from the stack with no layer, so the calculation doesn't show which way it moves a threshold.", "threshold_shift_of_all_cells_V": {"mean": -0.062, "standard_error": 0.065, "cells": 127, "mean_from_the_stack_with_no_layer": 0.209}, "r2SCAN": {"vacuum_step_hafnia_less_silica_eV": -2.088, "slab_gap_eV": 3.659, "highest_filled_state_shares": {"O": 0.95, "Si": 0.04, "Hf": 0.0, "Sc": 0.01}, "lowest_empty_state_shares": {"O": 0.39, "Si": 0.0, "Hf": 0.58, "Sc": 0.03}, "threshold_shift_V": 0.444, "largest_force_left_eV_per_angstrom": 0.086, "dopants": {"Sc": {"effective_coordination_number": 4.95, "oxygen_bond_angstrom": 2.083, "share_of_its_oxygens_on_Si": 0.5, "share_of_its_oxygens_on_Hf": 0.53}}, "Si_O_Si_bridges": 41, "oxygens_on_one_Si": 14, "O_O_bonds": 0}, "structure_from_the_learned_potentials": {"cell_angstrom": [10.5, 10.5, 28.0], "elements": "O Si Si O O Si Si O O Si O O Si O O O O O Si O O O O O O O O O Si O O Si O O O Si Si O O O Si O O O Si O O Si O O Si Si Si O Si O O O O Si O O Si Si Si O Si Si O O O O O O Hf O Hf Hf O O O O Hf Hf O Hf O O O O O O Hf Hf O O Hf Hf O O Hf O O Hf Hf O O O O Hf Hf O O Hf O O Hf O O O O O Hf O O Hf O Hf O Hf O O O O Hf O O O Hf O O O O Hf O Sc Sc O Sc O Sc O Sc O O Sc O O O O O Sc O Sc", "tags": "01110100000101101000111101010101000000001111011110100011100101011101100111221122212122111222121122112212222111121121112212121211122222121122112111111111111111111111", "positions_angstrom": [[0.079, 10.281, 7.411], [6.349, 5.351, 12.94], [8.354, 2.899, 13.31], [1.164, 3.612, 9.616], [1.404, 2.57, 7.207], [6.538, 3.049, 8.868], [5.028, 10.358, 6.775], [2.867, 2.865, 5.097], [10.083, 4.404, 7.431], [9.795, 4.608, 5.819], [2.537, 8.238, 8.179], [8.03, 2.943, 9.535], [1.362, 2.436, 5.586], [0.709, 10.094, 12.386], [5.045, 5.031, 12.014], [9.0, 10.304, 5.252], [9.612, 3.053, 14.261], [5.268, 10.115, 8.354], [1.043, 3.939, 8.007], [8.203, 4.44, 5.468], [8.521, 9.291, 9.169], [7.457, 4.211, 12.993], [4.578, 3.163, 14.569], [0.848, 9.027, 9.946], [4.459, 1.349, 6.472], [2.48, 1.37, 9.741], [0.972, 0.906, 5.195], [6.193, 8.788, 10.81], [0.024, 10.211, 5.774], [1.64, 2.474, 12.173], [4.045, 9.175, 6.242], [4.65, 4.545, 10.474], [6.815, 3.069, 7.251], [0.403, 8.743, 5.252], [2.076, 5.134, 7.612], [9.358, 0.05, 8.463], [3.682, 5.298, 7.834], [0.218, 3.483, 5.059], [10.279, 6.094, 5.37], [7.656, 1.917, 5.132], [6.768, 8.245, 12.263], [1.692, 7.849, 12.059], [9.023, 2.283, 11.937], [3.617, 3.364, 10.958], [0.621, 7.326, 5.992], [3.84, 5.494, 9.445], [5.851, 5.761, 14.428], [7.562, 9.61, 10.418], [7.413, 0.67, 10.707], [2.228, 7.192, 5.782], [1.775, 9.387, 11.345], [4.264, 2.882, 5.943], [7.805, 0.562, 5.997], [8.265, 0.832, 7.542], [4.53, 5.903, 15.348], [5.474, 1.998, 9.375], [6.033, 4.415, 9.641], [6.435, 10.212, 5.993], [4.238, 3.925, 7.2], [1.189, 6.342, 11.469], [4.31, 6.599, 7.081], [1.226, 6.491, 9.838], [3.308, 7.849, 6.791], [2.108, 2.654, 10.594], [1.151, 7.792, 8.878], [9.785, 1.012, 9.698], [7.058, 3.302, 5.68], [8.594, 1.804, 10.474], [8.246, 9.046, 11.905], [5.545, 3.432, 5.064], [0.199, 7.421, 7.577], [7.011, 6.686, 12.303], [9.683, 7.307, 19.266], [9.487, 2.106, 17.442], [4.226, 3.777, 21.415], [0.344, 3.78, 22.89], [5.424, 9.084, 15.579], [5.702, 9.086, 18.827], [5.641, 5.532, 20.933], [3.112, 5.527, 21.127], [2.786, 0.276, 22.938], [7.108, 3.721, 19.178], [6.89, 2.026, 22.516], [0.536, 5.661, 18.797], [8.363, 5.528, 21.128], [6.89, 9.026, 22.516], [4.358, 2.064, 17.077], [4.52, 0.375, 19.333], [4.199, 7.468, 15.569], [8.035, 7.276, 22.94], [5.595, 3.78, 22.888], [5.639, 2.03, 20.93], [2.98, 3.742, 16.4], [1.641, 9.025, 22.517], [6.981, 7.281, 19.245], [10.016, 3.81, 19.236], [1.64, 5.526, 22.518], [4.227, 7.278, 21.417], [6.902, 0.259, 18.567], [9.604, 5.598, 17.373], [1.64, 2.026, 22.516], [0.345, 0.28, 22.889], [1.694, 7.337, 19.091], [9.478, 3.777, 21.416], [9.477, 7.279, 21.416], [0.344, 7.282, 22.892], [0.39, 2.031, 20.932], [2.029, 5.259, 17.507], [9.721, 0.229, 19.255], [8.238, 7.218, 17.738], [5.732, 5.466, 18.803], [3.113, 9.026, 21.128], [1.918, 3.083, 14.832], [8.397, 3.85, 17.701], [8.036, 0.276, 22.938], [4.435, 0.27, 15.254], [5.742, 1.844, 15.354], [4.545, 3.798, 19.258], [2.785, 7.274, 22.94], [3.112, 2.029, 21.127], [7.27, 1.758, 13.833], [8.362, 9.028, 21.128], [2.913, 0.447, 16.989], [2.786, 3.776, 22.941], [9.44, 8.556, 14.317], [9.476, 0.278, 21.414], [3.165, 5.257, 14.814], [5.678, 2.065, 18.783], [1.899, 2.409, 17.532], [4.226, 0.278, 21.415], [5.594, 0.282, 22.888], [0.391, 5.532, 20.933], [8.362, 2.028, 21.126], [5.594, 7.28, 22.891], [0.505, 8.999, 18.762], [0.391, 9.03, 20.932], [9.478, 9.012, 17.249], [7.003, 10.499, 15.706], [6.891, 5.526, 22.517], [5.641, 9.03, 20.933], [4.451, 7.182, 19.108], [6.302, 8.902, 13.646], [8.036, 3.776, 22.94], [0.437, 1.865, 18.81], [2.107, 5.238, 12.111], [8.161, 10.285, 14.121], [0.276, 9.405, 15.576], [1.695, 0.171, 18.644], [2.977, 3.882, 13.198], [9.592, 0.501, 15.196], [8.412, 0.42, 17.252], [4.592, 5.279, 16.884], [10.109, 8.261, 12.523], [3.285, 9.8, 11.166], [6.931, 2.493, 16.918], [0.684, 1.781, 14.02], [4.228, 9.283, 17.366], [6.657, 8.362, 17.022], [1.671, 0.4, 15.445], [10.152, 6.407, 11.964], [1.621, 8.681, 16.955], [3.026, 7.275, 17.575], [7.156, 5.513, 17.316], [4.24, 0.485, 9.784]]}, "structure_after_r2SCAN": {"cell_angstrom": [10.5, 10.5, 28.0], "elements": "O Si Si O O Si Si O O Si O O Si O O O O O Si O O O O O O O O O Si O O Si O O O Si Si O O O Si O O O Si O O Si O O Si Si Si O Si O O O O Si O O Si Si Si O Si Si O O O O O O Hf O Hf Hf O O O O Hf Hf O Hf O O O O O O Hf Hf O O Hf Hf O O Hf O O Hf Hf O O O O Hf Hf O O Hf O O Hf O O O O O Hf O O Hf O Hf O Hf O O O O Hf O O O Hf O O O O Hf O Sc Sc O Sc O Sc O Sc O O Sc O O O O O Sc O Sc", "tags": "01110100000101101000111101010101000000001111011110100011100101011101100111221122212122111222121122112212222111121121112212121211122222121122112111111111111111111111", "positions_angstrom": [[0.079, 10.281, 7.411], [6.346, 5.431, 12.638], [8.506, 3.191, 13.113], [1.17, 3.533, 9.595], [1.404, 2.57, 7.207], [6.624, 2.955, 8.871], [5.028, 10.358, 6.775], [2.867, 2.865, 5.097], [10.083, 4.404, 7.431], [9.795, 4.608, 5.819], [2.537, 8.238, 8.179], [8.133, 2.956, 9.515], [1.362, 2.436, 5.586], [0.725, 9.804, 12.537], [4.988, 5.0, 11.868], [9.0, 10.304, 5.252], [9.595, 3.468, 14.235], [5.268, 10.115, 8.354], [1.043, 3.939, 8.007], [8.203, 4.44, 5.468], [8.486, 9.339, 9.12], [7.586, 4.444, 12.648], [4.924, 3.318, 13.916], [0.826, 8.937, 10.011], [4.459, 1.349, 6.472], [2.545, 1.263, 9.668], [0.972, 0.906, 5.195], [6.098, 9.155, 10.64], [0.024, 10.211, 5.774], [1.741, 2.372, 12.095], [4.045, 9.175, 6.242], [4.65, 4.486, 10.352], [6.815, 3.069, 7.251], [0.403, 8.743, 5.252], [2.076, 5.134, 7.612], [9.358, 0.05, 8.463], [3.682, 5.298, 7.834], [0.218, 3.483, 5.059], [10.279, 6.094, 5.37], [7.656, 1.917, 5.132], [6.62, 8.296, 11.951], [1.672, 7.632, 12.026], [9.375, 2.563, 11.846], [3.681, 3.247, 10.774], [0.621, 7.326, 5.992], [3.848, 5.518, 9.428], [5.99, 6.007, 14.107], [7.59, 9.769, 10.365], [7.764, 0.741, 10.978], [2.228, 7.192, 5.782], [1.783, 9.19, 11.414], [4.264, 2.882, 5.943], [7.805, 0.562, 5.997], [8.265, 0.832, 7.542], [4.626, 6.174, 14.947], [5.72, 1.816, 9.502], [6.022, 4.325, 9.534], [6.435, 10.212, 5.993], [4.238, 3.925, 7.2], [1.17, 6.167, 11.37], [4.31, 6.599, 7.081], [1.178, 6.421, 9.759], [3.308, 7.849, 6.791], [2.154, 2.554, 10.504], [1.151, 7.763, 8.868], [9.9, 1.021, 9.649], [7.058, 3.302, 5.68], [8.835, 1.918, 10.477], [8.195, 8.894, 11.681], [5.545, 3.432, 5.064], [0.199, 7.421, 7.577], [6.767, 6.746, 11.769], [9.726, 7.578, 18.731], [9.682, 2.361, 16.881], [4.297, 4.066, 20.891], [0.415, 4.069, 22.366], [5.386, 9.333, 15.147], [5.755, 9.332, 18.32], [5.712, 5.821, 20.408], [3.182, 5.816, 20.603], [2.857, 0.565, 22.414], [7.23, 4.008, 18.606], [6.96, 2.315, 21.992], [0.578, 5.974, 18.31], [8.434, 5.816, 20.604], [6.961, 9.315, 21.992], [4.544, 2.439, 16.597], [4.557, 0.703, 18.769], [4.17, 7.708, 15.074], [8.106, 7.565, 22.416], [5.666, 4.069, 22.364], [5.71, 2.319, 20.406], [3.137, 4.084, 16.218], [1.712, 9.314, 21.993], [7.094, 7.557, 18.709], [10.077, 4.094, 18.7], [1.711, 5.815, 21.994], [4.298, 7.566, 20.893], [6.958, 0.508, 18.032], [9.73, 5.894, 16.819], [1.711, 2.315, 21.992], [0.415, 0.569, 22.365], [1.755, 7.645, 18.67], [9.548, 4.066, 20.892], [9.547, 7.568, 20.892], [0.415, 7.571, 22.368], [0.46, 2.32, 20.408], [2.13, 5.579, 17.125], [9.768, 0.509, 18.748], [8.324, 7.511, 17.151], [5.894, 5.76, 18.303], [3.184, 9.315, 20.604], [2.128, 3.245, 14.701], [8.562, 4.124, 17.101], [8.107, 0.565, 22.414], [4.457, 0.564, 14.885], [5.894, 2.035, 14.902], [4.633, 4.09, 18.731], [2.856, 7.563, 22.416], [3.183, 2.318, 20.603], [7.445, 1.996, 13.476], [8.433, 9.317, 20.604], [3.085, 0.832, 16.637], [2.857, 4.065, 22.417], [9.278, 8.622, 14.083], [9.547, 0.567, 20.89], [3.359, 5.344, 14.458], [5.84, 2.361, 18.28], [2.135, 2.711, 17.335], [4.296, 0.567, 20.891], [5.665, 0.57, 22.364], [0.462, 5.821, 20.409], [8.433, 2.317, 20.602], [5.664, 7.569, 22.367], [0.521, 9.258, 18.21], [0.462, 9.319, 20.408], [9.473, 9.319, 16.746], [7.046, 10.672, 15.194], [6.962, 5.815, 21.993], [5.712, 9.319, 20.409], [4.543, 7.478, 18.65], [6.204, 8.974, 13.309], [8.107, 4.065, 22.416], [0.517, 2.113, 18.333], [2.136, 5.064, 11.887], [8.208, 10.424, 13.616], [0.404, 9.592, 14.947], [1.738, 0.379, 18.129], [3.17, 3.837, 12.981], [9.664, 0.696, 14.628], [8.501, 0.702, 16.715], [4.716, 5.621, 16.503], [10.003, 8.042, 12.379], [3.267, 9.676, 11.224], [7.129, 2.685, 16.427], [0.699, 2.104, 13.957], [4.187, 9.511, 16.93], [6.62, 8.572, 16.531], [1.683, 0.677, 15.231], [10.141, 6.173, 11.902], [1.504, 8.709, 16.416], [3.057, 7.584, 17.145], [7.282, 5.774, 16.773], [4.3, 0.381, 9.846]]}, "run_times": ["melt and quench of 2 cells with the learned potential PET-MAD, 64 runs (164 atoms): 3,988 to 5,623 s each on 4 vCPUs (AMD EPYC).", "r²SCAN relaxation, 127 runs (164 atoms): 100 to 1,087 s each on 16 vCPUs (AMD EPYC, Intel Xeon).", "HSE06 single point, 4 runs (164 atoms): 388 to 533 s each on 16 vCPUs (AMD EPYC)."]}